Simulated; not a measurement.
{"formula": "AuBrF6", "space_group": "P2_1", "property": "phonon spectrum", "method": {"name": "harmonic phonons by finite displacements in r²SCAN+rVV10", "program": "The DFT code for the forces and phonopy 4.13 for the interpolation, with our own scripts for the force constants and sums", "known_error": "In our tests of r²SCAN on insulators without moments, the highest optical frequency at Γ, without any longitudinal shift, was typically 1.3% from the measured one (91 crystals) and the entropy at 298 K 1.2% (62), with nine in ten within about 6 and 4%, but one soft polar mode was 30% too low."}, "notes": ["The force constants are from frozen waves at 8 distinct wavevectors, on a superlattice that is at least 10 Å across. One further wave was calculated apart, and the interpolation doesn't use it.", "The LO–TO splitting is from Born charges and ε∞ found by perturbation theory with r²SCAN.", "The optical frequencies at Γ are without the shift of the longitudinal modes.", "The sums over the modes are given whether or not the crystal survives to each temperature, and leave out anharmonicity and thermal expansion.", "An instability between the calculated wavevectors could be missed, as could a weak one to a uniform strain.", "The Debye temperature is that of a Debye spectrum with the same mean frequency, and can lie far from the usual one, which rests on the sound waves.", "Wavevectors q are in the reciprocal axes of the conventional cell.", "The values leave out spin–orbit coupling.", "The remaining notes are on the crystal's structure and ground state.", "In our tests on compounds of Rh, Ir, Pd, Pt or Au with oxygen or a halogen, the gap in r²SCAN+rVV10 was typically 30 to 50% narrower than HSE06's, which may itself be too wide."], "caution": "Some of these results are doubtful; see the notes after them.", "structure": {"cell": {"a": 5.158, "b": 5.658, "c": 8.436, "beta": 99.61}, "sites": [["Au", "2a", 0.2521, 0, 0.4056], ["Br", "2a", 0.0317, 0.9854, 0.8312], ["F", "2a", 0.1743, 0.8181, 0.2033], ["F", "2a", 0.1994, 0.7143, 0.871], ["F", "2a", 0.2069, 0.7257, 0.5302], ["F", "2a", 0.3013, 0.2798, 0.2745], ["F", "2a", 0.3076, 0.1446, 0.9267], ["F", "2a", 0.3293, 0.1866, 0.596]], "relaxed_in": "r²SCAN+rVV10", "starting_structure": "a calculated one from the Materials Project"}, "values": {"has_imaginary_modes": null, "highest_frequency_cm-1": 659, "optical_frequencies_at_gamma_cm-1": [40, 40, 52, 65, 74, 76, 80, 88, 89, 97, 108, 119, 138, 158, 159, 178, 187, 194, 197, 203, 212, 228, 233, 239, 247, 258, 259, 279, 281, 306, 308, 345, 349, 485, 485, 515, 536, 584, 587, 594, 600, 611, 619, 635, 641], "highest_longitudinal_frequency_at_gamma_cm-1": 659, "frequencies_at_zone_boundary_cm-1": {"q = (1/2, 0, 1/2)": [10, 33, 43, 44, 50, 57, 66, 66, 79, 80, 84, 94, 96, 104, 127, 142, 154, 161, 177, 186, 194, 200, 213, 214, 222, 230, 238, 247, 253, 260, 281, 282, 303, 307, 357, 358, 485, 486, 518, 528, 584, 589, 600, 604, 605, 608, 638, 657], "q = (1/2, 0, 0)": [16, 20, 35, 35, 50, 56, 71, 73, 81, 83, 85, 91, 98, 101, 130, 145, 146, 168, 178, 183, 189, 199, 213, 215, 222, 232, 239, 244, 257, 260, 280, 283, 302, 308, 346, 367, 484, 488, 521, 525, 583, 589, 600, 603, 603, 609, 639, 658], "q = (0, 0, 1/2)": [19, 22, 31, 33, 38, 60, 62, 68, 78, 81, 81, 87, 99, 108, 123, 138, 148, 164, 182, 182, 196, 197, 209, 211, 227, 234, 245, 245, 258, 259, 280, 281, 305, 311, 343, 352, 485, 486, 536, 542, 582, 587, 596, 605, 615, 633, 636, 642], "q = (0, 1/2, 0)": [31, 31, 39, 39, 44, 44, 63, 63, 83, 83, 90, 90, 108, 108, 134, 134, 154, 154, 162, 162, 193, 193, 205, 205, 232, 232, 254, 254, 262, 262, 280, 280, 323, 323, 343, 343, 503, 503, 514, 514, 592, 592, 598, 598, 633, 633, 642, 642], "q = (0, 1/2, 1/2)": [33, 33, 41, 41, 49, 49, 58, 58, 83, 83, 91, 91, 106, 106, 135, 135, 154, 154, 161, 161, 191, 191, 207, 207, 232, 232, 253, 253, 262, 262, 280, 280, 324, 324, 341, 341, 505, 505, 511, 511, 595, 595, 598, 598, 626, 626, 642, 642], "q = (1/2, 1/2, 1/2)": [36, 36, 44, 44, 53, 53, 72, 72, 83, 83, 94, 94, 104, 104, 137, 137, 153, 153, 164, 164, 196, 196, 203, 203, 228, 228, 250, 250, 262, 262, 281, 281, 322, 322, 348, 348, 501, 501, 511, 511, 590, 590, 598, 598, 621, 621, 641, 641], "q = (1/2, 1/2, 0)": [37, 37, 41, 41, 49, 49, 72, 72, 88, 88, 92, 92, 105, 105, 135, 135, 155, 155, 163, 163, 197, 197, 202, 202, 227, 227, 252, 252, 261, 261, 281, 281, 321, 321, 348, 348, 501, 501, 511, 511, 589, 589, 598, 598, 620, 620, 642, 642]}, "dispersion_cm-1": {"(ζ, 0, 0)": {"ζ = 0": [0, 0, 0, 40, 41, 52, 67, 74, 76, 80, 88, 90, 99, 108, 119, 138, 158, 159, 178, 187, 194, 202, 203, 213, 229, 233, 239, 247, 258, 260, 280, 281, 307, 308, 349, 365, 485, 485, 528, 535, 584, 587, 594, 600, 615, 621, 635, 656], "ζ = 1/4*": [15, 19, 32, 36, 41, 49, 67, 74, 79, 83, 88, 89, 100, 106, 124, 139, 153, 164, 179, 184, 193, 198, 210, 215, 226, 232, 238, 246, 257, 261, 280, 282, 304, 308, 347, 366, 485, 486, 526, 529, 584, 588, 596, 601, 610, 616, 637, 658], "ζ = 1/2": [16, 20, 35, 35, 50, 56, 71, 73, 81, 83, 85, 91, 98, 101, 130, 145, 146, 168, 178, 183, 189, 199, 213, 215, 222, 232, 239, 244, 257, 260, 280, 283, 302, 308, 346, 367, 484, 488, 521, 525, 583, 589, 600, 603, 603, 609, 639, 658]}, "(0, ζ, 0)": {"ζ = 0": [0, 0, 0, 40, 41, 52, 65, 74, 78, 80, 88, 89, 97, 109, 119, 138, 158, 159, 178, 187, 195, 197, 205, 212, 228, 233, 239, 248, 258, 259, 279, 281, 306, 327, 345, 349, 485, 513, 515, 536, 584, 592, 598, 611, 619, 634, 641, 655], "ζ = 1/4*": [12, 23, 24, 41, 43, 49, 66, 67, 79, 80, 91, 93, 98, 106, 131, 137, 152, 161, 171, 172, 186, 201, 203, 213, 226, 233, 251, 253, 257, 260, 280, 281, 311, 330, 344, 344, 490, 512, 515, 523, 587, 590, 601, 604, 629, 634, 637, 652], "ζ = 1/2": [31, 31, 39, 39, 44, 44, 63, 63, 83, 83, 90, 90, 108, 108, 134, 134, 154, 154, 162, 162, 193, 193, 205, 205, 232, 232, 254, 254, 262, 262, 280, 280, 323, 323, 343, 343, 503, 503, 514, 514, 592, 592, 598, 598, 633, 633, 642, 642]}, "(0, 0, ζ)": {"ζ = 0": [0, 0, 0, 40, 40, 52, 65, 74, 76, 80, 88, 89, 97, 108, 119, 138, 158, 159, 178, 188, 194, 197, 203, 216, 228, 233, 242, 247, 258, 259, 280, 281, 307, 308, 347, 349, 485, 485, 535, 543, 584, 587, 594, 600, 618, 635, 636, 642], "ζ = 1/4*": [11, 13, 24, 37, 37, 56, 64, 73, 77, 80, 84, 88, 99, 108, 120, 138, 152, 163, 179, 186, 195, 197, 205, 214, 228, 233, 243, 246, 258, 259, 280, 281, 306, 310, 345, 351, 485, 486, 536, 542, 583, 587, 595, 603, 617, 634, 636, 642], "ζ = 1/2": [19, 22, 31, 33, 38, 60, 62, 68, 78, 81, 81, 87, 99, 108, 123, 138, 148, 164, 182, 182, 196, 197, 209, 211, 227, 234, 245, 245, 258, 259, 280, 281, 305, 311, 343, 352, 485, 486, 536, 542, 582, 587, 596, 605, 615, 633, 636, 642]}}, "density_of_states": {"bin_width_cm-1": 40, "percent_of_modes": [6, 11, 12, 7, 9, 9, 8, 7, 5, 0, 0, 0, 7, 2, 7, 7, 2]}, "mean_frequency_cm-1": 270, "mean_frequency_by_element_cm-1": {"Au": 140, "Br": 205, "F": 302}, "debye_temperature_of_the_mean_frequency_K": 517, "widest_gap_cm-1": 117, "branch_groups": [{"branches": 14, "range_cm-1": [0, 111], "kinetic_energy_percent": {"F": 50, "Au": 31, "Br": 19}}, {"branches": 16, "range_cm-1": [119, 263], "kinetic_energy_percent": {"F": 82, "Br": 12}}, {"branches": 2, "range_cm-1": [279, 283], "kinetic_energy_percent": {"F": 91}}, {"branches": 2, "range_cm-1": [302, 330], "kinetic_energy_percent": {"F": 90}}, {"branches": 2, "range_cm-1": [341, 367], "kinetic_energy_percent": {"F": 86, "Br": 12}}, {"branches": 4, "range_cm-1": [484, 545], "kinetic_energy_percent": {"F": 93}}, {"branches": 8, "range_cm-1": [582, 659], "kinetic_energy_percent": {"F": 85}}], "zero_point_energy_meV_per_atom": 50.1, "vibrational_free_energy_meV_per_atom": {"50 K": 49, "100 K": 45, "200 K": 27, "298 K": 1, "600 K": -118, "1000 K": -333}, "vibrational_entropy_J_per_K_mol_atoms": {"50 K": 5.0, "100 K": 11.3, "200 K": 21.7, "298 K": 29.5, "600 K": 45.2, "1000 K": 57.5}, "isochoric_heat_capacity_J_per_K_mol_atoms": {"50 K": 6.5, "100 K": 11.9, "200 K": 17.9, "298 K": 20.9, "600 K": 23.7, "1000 K": 24.5}, "isochoric_specific_heat_at_298_K_J_per_g_K": 0.427, "mean_on_site_force_constant_N_per_m": {"Au": 554, "Br": 357, "F": 144}, "rms_displacement_along_one_axis_at_298_K_Å": null, "rms_displacement_along_one_axis_at_0_K_Å": null, "rms_displacement_by_axis_at_298_K_Å": null}, "ground_state": {"method": "r²SCAN+rVV10", "program": "dft", "energy_above_hull_meV_per_atom": 0, "magnetic_order": "none"}, "notes_on_the_results": {"notes": ["No mode is imaginary at the wavevectors that were calculated. Between them the interpolation dips to 18i cm⁻¹ in a few modes, which is probably its own error. Calculated directly at q = (1/4, 0, −1/2), where it gave 18i, the lowest mode is 18 cm⁻¹. At its other dips, calculated directly, the lowest mode is 17 cm⁻¹ at q = (1/5, 1/5, 0).", "The mode of 10 cm⁻¹ at q = (1/2, 0, 1/2) is within the calculation's noise of zero, and so might be imaginary.", "The zone's boundary is listed only where a wave doubles the cell. The softest mode there has 39% of its kinetic energy on Au, 34% on F and 27% on Br, and moves the atoms mostly along b. F moves furthest.", "The displacements are unsettled and may be far off, and the sums at 50 to 200 K are less sure than the rest, since they rest on the longest waves, which the interpolation makes too soft.", "The dispersion's lines are in the reciprocal axes of the conventional cell, and run from Γ up to the wave that doubles the primitive cell. A point with * is interpolated, which is least sure for the lowest branches, and can make a real mode imaginary. At ζ = 0 the longitudinal modes have their shift for that direction. Here the interpolation may well make the lowest modes too soft."]}, "run_times": {"this_property": ["r²SCAN+rVV10 single point (16 atoms, 96 k-points): 25 s on 4 vCPUs (AMD EPYC).", "r²SCAN+rVV10 single point, 290 runs: from 8 s (16 atoms, 96 k-points) to 82 s (80 atoms, 24 k-points) on 16 vCPUs (AMD EPYC), summing to 2.4 h.", "r²SCAN DFPT permittivity and Born charges with their ground state (16 atoms, 72 k-points, further k-points of its own for the field's response): 23 s on 16 vCPUs (AMD EPYC).", "phonopy, phonon spectrum and thermal properties from given force constants (16 atoms): 4 s on 4 vCPUs (AMD EPYC).", "phonopy, phonon density of states from given force constants (16 atoms): 3 s on 4 vCPUs (AMD EPYC).", "phonopy, phonon dispersion from given force constants (16 atoms): 2 s on 4 vCPUs (AMD EPYC).", "Together these used 38 vCPU-hours."]}}